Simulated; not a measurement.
{"formula": "Ni6GeB2", "space_group": "Immm", "property": "optical response and colour of a metal", "method": {"name": "r²SCAN", "program": "dft", "known_error": "In our tests on 21 metals, its reflectance near 633 nm missed the measured one by 4 percentage points in the median, but by 19 to 28 in copper, TiN and AuAl₂, and in an earlier test by 38 in VN."}, "notes": ["The spectrum is that of independent particles, without local fields or spin–orbit coupling. The free electrons' damping isn't calculated, but taken as 0.1 eV. The transitions between bands are smeared by 0.1 eV, and their lifetimes, which would smooth peaks and dips, are left out.", "A reflectance is a flat surface's at normal incidence, and the colour is that of its mirror reflection in daylight. They and ε are means over polarisations. The film is free-standing and has that mean ε, and the sunlight is AM1.5G. The sphere is far smaller than the wavelength, and a value for a range is a mean over photon energy.", "The lowest plasmon is taken as the first energy at which ε₁ rises through zero with an ε₂ under 2, or under 5 if that zero is sharp. The strongest peak of energy loss can lie far higher. Over 8 eV ε₁ often grazes zero, so the plasmon can be many eV wide, and another zero could have counted. Its energy hasn't been tested against measurement."], "structure": {"cell": {"a": 6.68, "b": 6.86, "c": 7.583}, "sites": [["Ni", "8l", 0, 0.2039, 0.2408], ["Ni", "8m", 0.3113, 0, 0.327], ["Ni", "8n", 0.2962, 0.1885, 0], ["Ge", "2a", 0, 0, 0], ["Ge", "2c", 0.5, 0.5, 0], ["B", "4g", 0, 0.352, 0], ["B", "4j", 0.5, 0, 0.1202]], "relaxed_in": "r²SCAN", "starting_structure": "a calculated one from the Alexandria database"}, "values": {"unscreened_plasma_energy_of_free_electrons_eV": 2.96, "least_unscreened_plasma_energy_over_polarisations_eV": 2.84, "polarisation_of_plasmon_and_onset": "none, as they are those of the mean ε", "lowest_plasmon_eV": 21.58, "interband_onset_eV": null, "reflectance_percent": {"450 nm": 51, "550 nm": 58, "633 nm": 60, "650 nm": 60}, "permittivity_at_633_nm": {"ε1": -5.9, "ε2": 20}, "interband_ε2": {"0.5 eV": 106, "0.75 eV": 73, "1 eV": 41, "1.25 eV": 29, "1.5 eV": 25, "2 eV": 20, "3 eV": 9.3, "5 eV": 8.1}, "plasmonic_quality_−ε1/ε2_at_633_nm": 0.29, "colour_CIELAB": {"L*": 80, "a*": 0, "b*": 6, "C*": 6}, "sunlight_absorbed_by_an_opaque_piece_percent": 37, "daylight_through_a_10_nm_film_percent": 26, "width_of_hyperbolic_range_eV": 0.0, "absorption_of_a_small_sphere_in_water_um2_per_um3": {"400 to 700 nm": 20, "700 to 1350 nm": 5.0}, "mean_interband_ε2_from_800_to_2500_nm": 50}, "ground_state": {"method": "r²SCAN", "program": "dft", "energy_above_hull_meV_per_atom": 45, "magnetic_order": "none"}, "notes_on_the_results": {"notes": ["The free electrons' plasma energy is 2.96 eV (2.9 along a, 3.1 along b and 2.8 along c). The mean ε₁ first rises through zero at 3.46 eV, but with an ε₂ of 7.5 that is too damped to count as a plasmon. The lowest zero that is sharp, or has little loss, is the plasmon at 21.58 eV.", "The mean ε₂ of the transitions between bands is already over 1 at 0.3 eV, the lowest energy that is looked at, so no onset is given. A clear window, in which it stays under 1 just above the plasmon, is looked for only where the plasmon lies under 5 eV.", "At 633 nm, depending on the polarisation, it reflects 58% along a, 56% along b and 65% along c, a contrast of 8 points by the unrounded values.", "The absorption of a small sphere of it in water has no strong, clear peak between 0.5 and 5 eV, but rises to 48 μm² per μm³ by 5 eV. The sphere's plasmon needs ε₁ near −3.5 and a small ε₂.", "From 5.44 eV to 7.44 eV, ε₁ is negative for one polarisation and positive for another, and that is the widest of several such stretches. But to count as hyperbolic it has to be larger in size than ε₂ in both, and no such range is 0.05 eV wide. Within that stretch it comes nearest at 6.30 eV, where ε is −1.8 + 6.7i along a, 2.7 + 9.5i along b and 0.29 + 6.0i along c."]}, "run_times": {"this_property": ["r²SCAN single point with independent-particle optics (18 atoms, 7×7×7 k-mesh, 251 bands, k·p interpolation between the k-points): 1.9 min on 16 vCPUs (Intel Xeon)."]}}